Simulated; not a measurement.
{"formula": "Pd7SbAs2", "space_group": "I4/mmm", "property": "Bader charges", "method": {"name": "r²SCAN, with Bader's analysis of the density", "program": "our DFT code", "known_error": "In our tests on over 100 crystals, our DFT code's and VASP's mean charges of an element differed by 0.01 e in the median, and by about 0.3 e at most, in perchlorates, where our DFT code's match a calculation with all the electrons."}, "notes": ["Sites are numbered by element in the order of the structure's list, and are given only where an element's atoms differ by 0.05 e or more.", "A Bader charge is not an oxidation state: in a salt it's usually smaller, and in an alloy it also counts how the atoms share the space.", "Our own script averages the atoms' charges, and gives any maximum of the density on a bond between two like atoms of a non-metal or metalloid to those atoms.", "Electrons between the atoms, as in an electride, count as an atom's unless the density has a maximum there.", "The values leave out spin–orbit coupling."], "structure": {"cell": {"a": 4.1, "c": 19.703}, "sites": [["Pd", "2a", 0, 0, 0], ["Pd", "4d", 0, 0.5, 0.25], ["Pd", "8g", 0, 0.5, 0.1011], ["Sb", "2b", 0, 0, 0.5], ["As", "4e", 0, 0, 0.1728]], "relaxed_in": "r²SCAN", "starting_structure": "a calculated one from the Alexandria database"}, "values": {"mean_charges_e": {"Pd": -0.11, "Sb": 0.54, "As": 0.13}, "charges_of_unlike_sites_e": {"Pd1": -0.21, "Pd2": -0.02, "Pd3": -0.14}, "mean_basin_volumes_Å3": {"Pd": 16.9, "Sb": 18.2, "As": 14.8}}, "ground_state": {"method": "r²SCAN", "program": "our DFT code", "energy_above_hull_meV_per_atom": 20, "magnetic_order": "none"}, "run_times": {"this_property": ["Our DFT code, r²SCAN single point with Bader charges (10 atoms, 576 k-points): 30 s on 4 vCPUs (AMD EPYC)."]}}